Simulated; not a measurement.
{"formula": "BiAlCrO6", "space_group": "P4_2nm", "property": "magnetocrystalline anisotropy and orbital moments", "method": {"name": "r²SCAN with spin–orbit coupling, in the projected form, by second variation, without the spins' canting", "program": "dft", "known_error": "Our tests hardly cover such a crystal, and so don't give its error. r²SCAN has no unique form for spins that can tilt. On 60 random magnets with small cells, in the DFT code but with older PAW data and coarser k-meshes, the spin–orbit part in its multicollinear form, which we trust less, differed from the projected form's by a median of 21%, and had the other sign for 6."}, "notes": ["With so heavy an element, second variation can be a third off a self-consistent result.", "The anisotropy is for 0 K, and includes the dipolar energy. We haven't tested the orbital moments against measurements.", "An element's sites are numbered as they come in the structure.", "The remaining notes are on the crystal's structure and ground state.", "r²SCAN can choose the wrong magnetic order, or give one to a crystal that really has none."], "caution": "Some of these results are doubtful; see the notes after them.", "structure": {"cell": {"a": 4.56, "c": 9.142}, "sites": [["Bi", "2a", 0, 0, 0], ["Al", "2a", 0, 0, 0.3347], ["Cr", "2a", 0, 0, 0.6682], ["O", "4c", 0.1783, 0.1783, 0.4993], ["O", "4c", 0.206, 0.206, 0.1798], ["O", "4c", 0.2043, 0.2043, 0.8205]], "relaxed_in": "r²SCAN", "starting_structure": "a calculated one from the Alexandria database"}, "values": {"anisotropy_constant_MJ_per_m3": 0.03, "anisotropy_energy_meV_per_magnetic_atom": 0.018, "easy_axis": "c", "direction_is_clear_of_the_known_error": false, "orbital_moments_μB": {"spins along c": {"Cr": -0.022}, "spins along a": {"Cr": -0.03}}}, "ground_state": {"method": "r²SCAN", "program": "dft", "energy_above_hull_meV_per_atom": 158, "magnetic_order": "antiferromagnetic"}, "notes_on_the_results": {"notes": ["In the calculated order, spins are opposed in all of the Cr–Cr pairs at 4.56 Å and in half at 5.59 Å. The real crystal's pattern can be another.", "These values may be far off, even in sign, since it is an insulator whose Cr has 2 of one spin's d orbitals, and none of the other's, over 80% full.", "Spin–orbit coupling is added to the collinear state by second variation. In r²SCAN the spin moments within atomic spheres are Cr ±1.66, O2 ±0.05 μB. Without spin–orbit coupling, and on a rough k-mesh, the gap is about 0.7 eV.", "The easy axis comes out as c. Spins at right angles to it, along a, cost 0.0176 meV per magnetic atom more, so K = 0.0297 MJ/m³, to within about 0.0015 from the k-points and their smearing. K is less than semilocal functionals usually miss by in an insulator, so which direction is easier isn't settled.", "In meV per magnetic atom, the energy along a less that along c is made of +0.0115 from spin–orbit coupling in second variation and +0.0062 from the dipolar fields between the atoms (without a sample's shape). Half the change in each element's spin–orbit energy is Bi −0.0011, Al −0.0005, Cr +0.0131, O +0.0004. That splits what two elements cause together equally between them, and would add up to the first part if second order were exact.", "Orbital moments are means over a site's atoms, projected on orthogonalised (Löwdin) atomic orbitals, in second variation, and positive where parallel to the atom's spin.", "The dipolar part is summed over the spin density of the run without spin–orbit coupling. It leaves out each atom's field on itself, taking an atom to be all the points that lie nearest to it. With touching spheres as the atoms, it would be +0.0056 meV per magnetic atom, in place of +0.0062.", "In its projected form, r²SCAN sees the spin density only along the direction that is being tested, so a tilt of the spins away from that direction has no exchange field. Symmetry lets the spins cant when they lie along some of these directions. The projected form leaves out the energy of that canting, which can exceed the whole anisotropy, and reverse its sign. Second variation in the multicollinear form, which includes canting but can also give an ion a false anisotropy, above all one of spin ½, would make the whole energy along a less that along c +0.072 meV per magnetic atom, in place of +0.018.", "The finest k-mesh has 600 points, with a smearing of 0.05 eV. The directions are compared by their free energies at that smearing. The PAW data and the cutoff, of 594 eV, are the defaults of the DFT code.", "The remaining notes are on the crystal's structure and ground state.", "The ground state's band edges weren't searched for again with spin–orbit coupling, so its gap with that may be too wide.", "Without a U, the gap in r²SCAN of a compound with moments on an open d shell can be several times too narrow."]}, "run_times": {"this_property": ["r²SCAN single point (36 atoms, 75 k-points, spin-polarised): 15 s on 8 vCPUs (Intel Xeon).", "NumPy and SciPy, dipolar sum over the spin density: 10 s on 8 vCPUs (Intel Xeon).", "r²SCAN single point with force-theorem magnetic anisotropy, continued from the converged state, 2 runs (36 atoms, 75 k-points, 600-point k-mesh for the non-self-consistent bands, spin-polarised): 2.7 to 3.5 min each on 8 vCPUs (Intel Xeon).", "Together these used 53 vCPU-minutes."]}}